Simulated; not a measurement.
{"what": "Modifying a surface, as before an etch: added O, on bare Nb(110)", "coverage": "9 O atoms in the cell, which is 9.8 per nm², or 3/4 for each (1×1) cell of the unreconstructed face", "series": "The coverage changes, through 1, 3, 4, 6, 9, 12, 18 and 24 in the cell.", "method": "Plane-wave PAW DFT in our DFT code, with a smooth cutoff centred on 570 eV, a shifted 3×4 mesh, a dipole correction, and Gaussian smearing of 0.2 eV, extrapolated to zero. Slabs and gases were relaxed in r²SCAN+rVV10. RPBE and rev-vdW-DF2 are single points on the r²SCAN+rVV10 structures and lattice, and of those only rev-vdW-DF2 has dispersion. The cell keeps the untreated lattice, so a modified layer can be strained. Energies have no zero-point, thermal or spin–orbit terms, and none is a barrier. Each slab's energy had a search for lower electronic states, spin-polarised ones included. Each gas is the lowest of a few shapes, in each functional's own lowest spin, which needn't be the measured ground state.", "starting_surface": "Nb₆₀, over 92.1 Å². The slab was cut from the bulk crystal, with 5 atomic layers. The lowest 2 are held at the bulk's places.", "search": "Basin hopping with short anneals, on the learned potentials PET-MAD-XS and PET-MAD-S (1.6), which have no spin, tried 10,611 structures, with the added atoms on the surface, in its bonds and beneath it. The lowest structures at a lower coverage (repeated at other sites) and with other added elements were also tried here, first on a learned potential. The surface's own atoms could move, but none was added or lost. A structure didn't count if a molecule had come off, if two like added atoms had bonded, if one lay among the held atoms, or if it stood over 6 Å above the starting top. DFT calculated 17 of them and relaxed 17, with PET-MAD-S choosing the optimiser's steps. DFT ranked them without spin, apart from the few that had a search for lower states. The lowest in this cell needn't be the real surface's form, nor one that it can reach.", "known_errors": "This kind's check against measurements passed for structures, and missed for energies and levels. In r²SCAN+rVV10, 25 bond lengths of adatoms on metals, Si and Ge were off by a mean 1.3% (0.03 Å), and the commonest site was right in all 30 layers, though for I on Ni(100) the lowest structure was a rebuilt one, and not the measured overlayer. It overbound H, O, Cl and I on metals by a mean 12% of the bond to the free atom (0.41 eV in 14 cases, against a mark of 8%), and by 28% in the four with a halogen. On those 14, rev-vdW-DF2 erred by 12% and RPBE by 5%. They take the lowest calculated coverage, which can be below the measured one. In r²SCAN+rVV10, eight changes of a work function, ionisation energy or electron affinity were off by a mean 38% (0.51 eV, against a mark of 25%), and 11 of 12 measured signs were right. The largest error was 87% (2.6 eV), for O on diamond, where the search found a rebuilt layer that the real surface needn't have. Against nine measured enthalpies of reactions among main-group gases, the bare electronic energies were off by a mean 2% (0.16 eV) in r²SCAN+rVV10, 8% in RPBE, 5% in rev-vdW-DF2 and 2% in HSE06. Against four of tungsten's fluorides, which also lack spin–orbit coupling, r²SCAN+rVV10 overbound by a mean 7% (0.9 eV). Removal energies haven't been checked against measurements, and aren't etch rates. They can jump by several eV between coverages, with how well the hole heals. Of about 1,600 whose remaining atoms another calculation also reached, a fifth were over 10% lower with the rest in its lowest known form. RPBE's removal energies can be far below the others'. In one test each on Si, TiN and HfO₂, relaxing the slabs in RPBE at its own volume raised them by 1, 5 and 19% (up to 0.65 eV), which closed under a fifth of that difference. A second search, twice as hard and from another seed, ended over 0.05 eV a cell above or below the first in 3 of 78 plain overlayers, and in 33 of 76 rebuilt layers. Those 33 differed by a median 3% of the mean reaction energy (0.04 eV), and four by over 10%. On the same structures and one k-point, VASP differed from our DFT code by a mean 0.7% in both 173 reaction energies (0.01 eV) and 100 removal energies (0.03 eV).", "lowest_structure_in_r²SCAN+rVV10": "The added atoms lie on the surface, and break none of its back bonds.", "reaction_energies_eV (negative is downhill)": [{"reaction": "1/2 O₂(g) → O(surface)", "mean_from_the_starting_surface": {"r²SCAN+rVV10": -4.98, "RPBE": -4.21, "rev-vdW-DF2": -4.73}, "methods_on_its_sign": "they agree", "mean_from_6_to_9_in_the_cell": {"r²SCAN+rVV10": -4.58, "RPBE": -3.82, "rev-vdW-DF2": -4.36}}, {"reaction": "O(g) → O(surface)", "mean_from_the_starting_surface": {"r²SCAN+rVV10": -7.82, "RPBE": -7.11, "rev-vdW-DF2": -7.82}, "methods_on_its_sign": "they agree"}, {"reaction": "H₂O(g) → O(surface) + H₂(g)", "mean_from_the_starting_surface": {"r²SCAN+rVV10": -2.5, "RPBE": -1.85, "rev-vdW-DF2": -2.31}, "methods_on_its_sign": "they agree"}], "taking_off_an_atom": {"about": "The energy to take one atom of the surface into the gas, alone or with ligands from within 5 Å. PET-MAD-S ranked up to 12 unlike atoms that have enough within that reach, mostly with only their own and the nearest others, and DFT relaxed what the easiest of those left behind. That had no further search, so each value is an upper bound on its reaction's energy in this cell. A lone atom was taken from a modified site. Bonds and moves are net changes, since a like atom can drop into the hole. Only these products were tried.", "from_this_surface": [{"leaves_as": "Nb(g)", "its_unpaired_electrons_in_r²SCAN+rVV10": 5, "energy_eV": {"r²SCAN+rVV10": 6.56, "RPBE": 5.93, "rev-vdW-DF2": 7.05}, "methods_on_the_sign": "they agree", "bonds_cut": {"Nb–Nb": 6, "Nb–O": 2}, "net_bonds_gained_by_the_rest": {"Nb–O": 2}, "atoms_tried": 11, "largest_move_of_the_rest_Å": 1.43}, {"leaves_as": "NbO₂(g)", "its_unpaired_electrons_in_r²SCAN+rVV10": 1, "energy_eV": {"r²SCAN+rVV10": 7.76, "RPBE": 5.49, "rev-vdW-DF2": 7.16}, "methods_on_the_sign": "they agree", "bonds_cut": {"Nb–Nb": 6, "Nb–O": 4}, "its_ligands": "It had 2 of its 2 ligands already.", "atoms_tried": 12, "largest_move_of_the_rest_Å": 0.37}], "from_the_starting_surface": [{"leaves_as": "Nb(g)", "its_unpaired_electrons_in_r²SCAN+rVV10": 5, "energy_eV": {"r²SCAN+rVV10": 8.08, "RPBE": 7.62, "rev-vdW-DF2": 8.63}, "methods_on_the_sign": "they agree", "bonds_cut": {"Nb–Nb": 6}, "atoms_tried": 2, "largest_move_of_the_rest_Å": 0.13}]}, "the_modified_layer": {"about": "All in r²SCAN+rVV10, as means over each group. For the surface's own atoms, two numbers are the values before and after the modification. Bonds are judged by distance. A back bond joins two of the starting surface's atoms, other than H and terminal groups, and counts as broken once it's 25% longer or another atom has gone into it. ICOHP (more negative for a stronger covalent bond, and not a bond energy) and the bond order ICOBI come from our DFT code's own, still provisional projection, and compare only between bonds of the same elements. Bader's charges are left out where their basins are in doubt. Löwdin's depend on the projection, and show only trends.", "added_atoms": [{"atoms": "8 O, bonded to 3 Nb", "height_over_those_Å": 1.07, "Bader_charge_e": -1.2, "Löwdin_charge_e": -0.63, "O–Nb": {"length_Å": 2.04, "range_Å": [1.96, 2.12], "ICOHP_eV": -4.4, "ICOBI": 0.58}}, {"atoms": "1 O, bonded to 5 Nb", "height_over_those_Å": 0.48, "Bader_charge_e": -1.36, "Löwdin_charge_e": -0.63, "O–Nb": {"length_Å": 2.145, "range_Å": [2.0, 2.32], "ICOHP_eV": -3.15, "ICOBI": 0.37}}], "lowest_and_highest_added_atom_over_the_starting_top_Å": [0.13, 1.31], "mean_distance_to_the_nearest_like_added_atom_Å": {"O": 2.74}, "the_surface's_atoms": [{"atoms": "1 Nb, bonded to 1 O of the added atoms", "rise_Å": 0.05, "Bader_charge_e": [0.1, 0.23], "change_of_Löwdin_charge_e": 0.09, "back_bonds_an_atom": {"before": 8.0, "kept": 8.0, "new": {"Nb": 1.0}}, "kept_back_bonds": {"to": "Nb", "length_Å": [2.835, 2.931], "ICOHP_eV": [-1.89, -1.61], "ICOBI": [0.473, 0.4]}}, {"atoms": "8 Nb, bonded to 2 O of the added atoms", "rise_Å": 0.13, "Bader_charge_e": [-0.1, 0.72], "change_of_Löwdin_charge_e": 0.49, "back_bonds_an_atom": {"before": 6.0, "kept": 6.0, "new": {"Nb": 0.4}}, "kept_back_bonds": {"to": "Nb", "length_Å": [2.827, 2.86], "ICOHP_eV": [-2.13, -1.68], "ICOBI": [0.602, 0.437]}}, {"atoms": "4 Nb, bonded to 3 O of the added atoms", "rise_Å": 0.17, "Bader_charge_e": [-0.1, 1.06], "change_of_Löwdin_charge_e": 0.69, "back_bonds_an_atom": {"before": 6.0, "kept": 6.0, "new": {"Nb": 0.5}}, "kept_back_bonds": {"to": "Nb", "length_Å": [2.827, 2.911], "ICOHP_eV": [-2.13, -1.47], "ICOBI": [0.602, 0.376]}}], "broken_back_bonds_in_the_cell": 0}, "levels_eV": {"work_function_before_and_after": {"r²SCAN+rVV10": [4.69, 4.67], "RPBE": [4.38, 4.42], "rev-vdW-DF2": [4.72, 4.88]}, "its_change": {"r²SCAN+rVV10": -0.02, "RPBE": 0.04, "rev-vdW-DF2": 0.16}}, "other_structures": {"others_that_r²SCAN+rVV10_relaxed_to_within_0.01_to_0.2_eV_a_cell": 4, "some_with_other_sites_or_bonds (which needn't be the next lowest)": [{"r²SCAN+rVV10_energy_above_this_one_eV_a_cell": 0.01, "added_atoms": "7 O bonded to 3 Nb; 1 O bonded to 2 Nb; 1 O bonded to 6 Nb, with at least one of those over 0.6 Å above it. Broken bonds of the surface's own: 0."}, {"r²SCAN+rVV10_energy_above_this_one_eV_a_cell": 1.97, "added_atoms": "9 O bonded to 3 Nb. Broken bonds of the surface's own: 0."}]}, "structure": {"about": "Relaxed in r²SCAN+rVV10, in Cartesian Å, and without its 36 deepest atoms.", "cell": [[10.925, 0.0, 0.0], [-3.973, 8.427, 0.0], [0.0, 0.0, 29.0]], "added": ["O 4.37 6.51 12.53", "O 9.06 3.43 12.53", "O 5.65 3.39 12.48", "O -3.52 7.84 12.45", "O 8.61 0.82 12.42", "O -1.20 6.49 12.40", "O 2.52 2.26 12.37", "O 5.12 0.61 12.35", "O 0.99 5.70 11.35"], "others": ["Nb 1.49 0.78 11.47", "Nb -0.79 4.71 11.46", "Nb 7.40 3.45 11.44", "Nb 6.93 0.72 11.42", "Nb 5.11 5.00 11.42", "Nb 5.65 7.75 11.38", "Nb 4.32 2.23 11.37", "Nb -0.01 7.69 11.32", "Nb 2.81 6.52 11.32", "Nb 9.93 1.98 11.24", "Nb 1.82 3.75 11.24", "Nb -2.95 6.26 11.23", "Nb 3.49 4.21 9.08", "Nb 0.98 5.66 9.03", "Nb 5.95 2.78 8.99", "Nb 0.51 2.83 8.99", "Nb 2.98 1.40 8.98", "Nb 4.02 7.04 8.97", "Nb 6.47 5.59 8.97", "Nb 8.91 4.18 8.97", "Nb 8.45 1.40 8.96", "Nb -1.51 7.04 8.96", "Nb 0.04 0.01 8.94", "Nb 5.47 0.01 8.93"]}, "run_times": ["r²SCAN+rVV10 relaxation of the starting surface in our DFT code, with other functionals' single points (60 atoms): 4,044 s on 16 vCPUs (Intel Xeon).", "r²SCAN+rVV10 relaxations of a gas in our DFT code, with other functionals' single points, 6 runs (1 to 3 atoms): 29 to 966 s each on 8 vCPUs (AMD EPYC, Intel Xeon).", "relaxations with the treatment undone, on the learned potential PET-MAD-S (1.6): 14 s on 32 vCPUs (AMD EPYC).", "r²SCAN+rVV10 relaxations of the surfaces that products leave behind, in our DFT code, with other functionals' single points, 2 runs (59 to 68 atoms): 915 to 3,664 s each on 32 vCPUs (AMD EPYC, Intel Xeon).", "basin hopping on the learned potentials PET-MAD-XS and PET-MAD-S (1.6), 2 runs (69 atoms): 961 to 1,043 s each on 16 vCPUs (AMD EPYC).", "r²SCAN+rVV10 relaxations of a coverage's candidates in our DFT code, with other functionals' single points, 2 runs (69 atoms): 1,569 to 6,249 s each on 32 vCPUs (Intel Xeon, Intel Xeon 6975P-C).", "relaxations with a learned potential, and not DFT, 3 runs (69 atoms): 1 to 3 s each on one shared H100."]}